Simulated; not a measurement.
{"conductor": "Mo (bcc)", "grain_boundary": "asymmetric 35.4° boundary (1 -4 1)/(-11 -4 5) (Σ27)", "guest": "O", "series": ["O at the asymmetric 35.4° boundary (1 -4 1)/(-11 -4 5) (Σ27) of Mo (bcc)", "6.33 guests per nm² at the asymmetric 35.4° boundary (1 -4 1)/(-11 -4 5) (Σ27) of Mo (bcc)"], "method_of_the_energies": "Plane-wave PAW DFT in our DFT code, at 0 K, without vibrations or spin–orbit coupling. The periodic cell has 264 atoms, and two boundaries about 16 Å apart, which an inversion makes alike. r²SCAN relaxed its atoms (to 0.015 eV/Å, on a coarser mesh, and without the program's test for saddles) and its third vector. The energies are single points on a mesh of 16 k-points in the whole zone, in a single layer along the normal, with a Gaussian smearing of 0.15 eV extrapolated to none, and with the search for lower electronic states on. Those in PBEsol and RPBE are on r²SCAN's structures, scaled evenly to each method's own bulk volume. The plane waves fade out smoothly around 540 eV in r²SCAN, 510 eV in PBEsol and 510 eV in RPBE. The segregation energy is the mean cost of moving a guest to the boundary from the perfect crystal, so a negative one favours the boundary. In the perfect crystal the guest has the lowest of 3 forms that r²SCAN relaxed, in holes that a learned potential proposed or in an atom's place. That cell is fixed, and has 144 sites and 64 k-points. Any of the host's atoms that are gained or lost count at the bulk's energy. The clean boundary has the same cutoffs and k-points.", "method_of_the_resistance": "Landauer transmission at zero bias between two semi-infinite perfect crystals, from plane-wave PAW DFT in our DFT code, in r²SCAN, PBEsol and LAK (the meta-GGA of Lebeda, Aschebrock and Kümmel), all on one structure. The junction's potential comes from a slab of 374 atoms, with about 15 Å or more of each crystal, k-points that span 38 Å or more, a Gaussian smearing of 0.1 eV and no search for lower electronic states. Each crystal's potential comes from a bulk run of its own. The plane waves fade out smoothly around 540 eV in r²SCAN, 510 eV in PBEsol and 570 eV in LAK. The conductance per area, G, is averaged over the electrons' energies at 300 K, with the atoms at rest, and is summed over 42 inequivalent k-points in r²SCAN, on a fixed mesh of 10×8. With G₁ and G₂ the perfect crystals' ballistic conductances, the specific resistance is 1/G − (1/G₁ + 1/G₂)/2, a formula that takes the arriving electrons' directions to be randomised. 1 fΩ m² is 10⁻¹⁵ Ω m². The junction is one boundary of the periodic cell, cut midway to the next on each side, and not relaxed again. The program's second, refined self-consistent run was left out.", "structure_found_by": "The clean boundary is the lowest that r²SCAN relaxed after a search on learned potentials. Each of its repeats was given 8 guests. 2 independent searches, and one more from their best, made 2,877 trials on the learned PET-MAD-XS, many with annealing, that varied the guests' places and the host's atoms. The learned PET-MAD ranked the best, and another learned potential annealed the lowest again. r²SCAN relaxed 12 candidates, and this is the lowest that ended soundly, as the relaxation's mesh ranked them. No larger repeat was tried, and the search kept the boundary to a layer about 10 Å thick. The host could rebuild, so the added resistance includes any change of the host's own form, and the segregation energy any gain that the clean boundary's search had missed.", "tests": "For three lone O and C atoms at such boundaries in Ru and Cu, finer meshes at the boundary changed the segregation energy by at most 0.025 eV (2.5%). A finer sum over k-points, with 15 Å of each crystal in place of 11, changed the added resistance by at most 3% of itself. Thicker grains weren't tested with a guest. Without one, grains about 1.7 times as thick changed the resistance by 7% in MoSi2, by 4% in Cu and by under 2% in seven other conductors. On 15 ordered grain boundaries in 11 conductors, 25 Å of each crystal in the slab changed the resistance by at most 0.5%. As a second code, SIESTA with TBtrans repeated 21 of our smaller general boundaries and faults in PBEsol, on the same structures and by the same formula. Of those, 9 had guests, and all were drawn at random. Our DFT code's whole resistance differed from SIESTA's by a median 0.9%, and by at most 19%.", "lab_check": "We found no usable measurement of what a known amount of an impurity adds to a boundary's resistance. On elemental metals' clean boundaries this method missed its lab check, as in earlier studies, since real polycrystals resisted up to several times as much. These energies haven't been compared with measurements.", "geometry": {"chosen": "At random, from the boundaries with unlike planes on the two sides that fit a small periodic cell, are turned by over 15° and lie over 10° from a symmetric one, leaving out those near Σ3 to Σ11. It stands for a general boundary, but isn't a draw from a real film's.", "lower grain": {"plane": "(1 -4 1)", "along_x": "[-1 -1 -3]"}, "upper grain": {"plane": "(-11 -4 5)", "along_x": "[-1 -1 -3]"}, "disorientation_deg": 35.4, "that_smallest_equivalent_rotation's_axis_from_the_boundary's_normal_deg": 18, "sigma": 27, "largest_strain_of_either_grain_in_the_plane_percent": 0.0, "r²SCAN_lattice_constants_A": [3.151, 3.151, 3.151]}, "doubts": ["Some of these results are doubtful; see the notes after them."], "guests_per_nm2": 6.33, "segregation_energy_eV": {"r²SCAN": -2.86, "PBEsol": -2.78, "RPBE": -2.77}, "resistance": {"r²SCAN": {"specific_resistance_fOhm_m2": 1.23, "conductance_per_fOhm_m2": 0.4883, "perfect_crystal's_ballistic_conductance_per_fOhm_m2": {"lower grain": 1.23, "upper grain": 1.21}, "percent_of_channels_reflected": {"lower grain": 60.3, "upper grain": 59.7}, "percent_that_must_reflect_for_want_of_a_channel_at_the_same_wavevector_of_this_cell": {"lower grain": 3.0, "upper grain": 2.0}, "change_in_the_resistance_on_every_other_k_point_percent": -0.5}, "PBEsol": {"specific_resistance_fOhm_m2": 1.17, "conductance_per_fOhm_m2": 0.5101, "perfect_crystal's_ballistic_conductance_per_fOhm_m2": {"lower grain": 1.27, "upper grain": 1.25}, "percent_of_channels_reflected": {"lower grain": 59.8, "upper grain": 59.2}, "percent_that_must_reflect_for_want_of_a_channel_at_the_same_wavevector_of_this_cell": {"lower grain": 3.0, "upper grain": 2.0}, "change_in_the_resistance_on_every_other_k_point_percent": 0.0}, "LAK": {"specific_resistance_fOhm_m2": 1.3, "conductance_per_fOhm_m2": 0.4659, "perfect_crystal's_ballistic_conductance_per_fOhm_m2": {"lower grain": 1.19, "upper grain": 1.16}, "percent_of_channels_reflected": {"lower grain": 60.7, "upper grain": 60.0}, "percent_that_must_reflect_for_want_of_a_channel_at_the_same_wavevector_of_this_cell": {"lower grain": 4.0, "upper grain": 2.0}, "change_in_the_resistance_on_every_other_k_point_percent": -0.6}}, "its_range_across_methods_as_percent_of_their_mean": 10.5, "resistivity_that_one_such_boundary_across_a_line_every_10_nm_would_add_uOhm_cm": {"r²SCAN": 12.3, "PBEsol": 11.7, "LAK": 13.0}, "the_clean_boundary": {"r²SCAN_energy_J_m2": 2.17, "specific_resistance_fOhm_m2": {"r²SCAN": 0.944, "PBEsol": 0.908, "LAK": 0.996}}, "added_resistance": {"fOhm_m2": {"r²SCAN": 0.283, "PBEsol": 0.258, "LAK": 0.299}, "as_percent_of_the_clean": {"r²SCAN": 30.0, "PBEsol": 28.4, "LAK": 30.0}, "agreement": "Every method has the resistance rise.", "fOhm_m2_on_every_other_k_point": {"r²SCAN": 0.279, "PBEsol": 0.256, "LAK": 0.297}}, "the_boundary": {"about": "In r²SCAN, against the perfect crystal with as many atoms. An atom is disturbed if its dozen or so nearest neighbours lie, as a root mean square, over 0.27 Å from their places on either side. Those counts, the distances and the holes are of the host's atoms alone. A guest's neighbours reach to 1.25 times its shortest bond to another element, allowing for the atoms' sizes.", "guests": [{"height_over_the_boundary's_plane_A": -0.1, "neighbours_A": [["Mo", 2.05], ["Mo", 2.05], ["Mo", 2.07], ["Mo", 2.16]], "Voronoi_volume_A3": 11.7, "Bader_charge_e": -1.18}, {"height_over_the_boundary's_plane_A": 0.9, "neighbours_A": [["Mo", 2.0], ["Mo", 2.14], ["Mo", 2.15], ["Mo", 2.26]], "Voronoi_volume_A3": 12.8, "Bader_charge_e": -1.17}, {"height_over_the_boundary's_plane_A": -0.1, "neighbours_A": [["Mo", 2.0], ["Mo", 2.08], ["Mo", 2.09], ["Mo", 2.11]], "Voronoi_volume_A3": 11.8, "Bader_charge_e": -1.19}, {"height_over_the_boundary's_plane_A": -1.7, "neighbours_A": [["Mo", 2.01], ["Mo", 2.09], ["Mo", 2.11], ["Mo", 2.13]], "Voronoi_volume_A3": 11.3, "Bader_charge_e": -1.17}, {"height_over_the_boundary's_plane_A": -0.9, "neighbours_A": [["Mo", 2.02], ["Mo", 2.1], ["Mo", 2.16], ["Mo", 2.31]], "Voronoi_volume_A3": 12.5, "Bader_charge_e": -1.18}, {"height_over_the_boundary's_plane_A": 0.2, "neighbours_A": [["Mo", 2.06], ["Mo", 2.06], ["Mo", 2.07], ["Mo", 2.27]], "Voronoi_volume_A3": 12.3, "Bader_charge_e": -1.18}, {"height_over_the_boundary's_plane_A": -0.5, "neighbours_A": [["Mo", 1.94], ["Mo", 1.95], ["Mo", 2.09]], "Voronoi_volume_A3": 12.6, "Bader_charge_e": -1.11}, {"height_over_the_boundary's_plane_A": -1.0, "neighbours_A": [["Mo", 2.04], ["Mo", 2.04], ["Mo", 2.06], ["Mo", 2.11]], "Voronoi_volume_A3": 12.2, "Bader_charge_e": -1.17}], "the_guest_in_the_bulk": {"sort": "an added atom", "neighbours_A": [["Mo", 1.94], ["Mo", 1.94], ["Mo", 2.12], ["Mo", 2.2], ["Mo", 2.28], ["Mo", 2.42]], "Voronoi_volume_A3": 9.8, "Bader_charge_e": -1.28}, "with_the_guests": {"repeat's_area_A2": 126.3, "excess_volume_A3_per_A2": 0.68, "disturbed_atoms_per_nm2": 34.8, "thickness_of_their_layer_A": 7.2, "change_in_pairs_within_3.8_A_per_nm2": {"Mo–Mo": -24.5}, "shortest_distances_A": {"Mo–Mo": {"here": 2.46, "in_the_bulk": 2.73}}, "roomiest_hole's_distance_to_its_atoms_A": {"here": 2.47, "in_the_bulk": 1.76}}, "clean": {"repeat's_area_A2": 126.3, "excess_volume_A3_per_A2": 0.23, "disturbed_atoms_per_nm2": 28.5, "thickness_of_their_layer_A": 4.8, "change_in_pairs_within_3.8_A_per_nm2": {"Mo–Mo": -9.5}, "shortest_distances_A": {"Mo–Mo": {"here": 2.41, "in_the_bulk": 2.73}}, "roomiest_hole's_distance_to_its_atoms_A": {"here": 2.3, "in_the_bulk": 1.76}}}, "structure": {"repeat_in_the_plane_A": [[10.4499, 0.0, 0.0], [0.475, 12.0915, 0.0]], "lower_crystal": {"fills_the_heights_below_A": 0.0, "vectors_A": [[-1.9, -4.0305, 0.0], [5.225, 0.0, 0.0], [-2.85, -1.1196, 0.7426]], "atoms_A": [["Mo", 2.612, 8.621, -0.371]]}, "atoms_between_A": [["Mo", 8.308, 3.475, 0.342], ["Mo", 3.093, 3.473, 0.348], ["Mo", 1.665, 11.531, 0.37], ["Mo", 6.885, 11.528, 0.375], ["Mo", 10.214, 7.497, 0.383], ["Mo", 4.992, 7.502, 0.383], ["Mo", 0.24, 2.35, 1.082], ["Mo", 5.472, 2.35, 1.089], ["Mo", 2.139, 6.385, 1.108], ["Mo", 7.364, 6.388, 1.127], ["Mo", 9.262, 10.404, 1.133], ["Mo", 4.044, 10.406, 1.141], ["Mo", 7.843, 1.223, 1.827], ["Mo", 2.62, 1.224, 1.836], ["Mo", 9.729, 5.268, 1.844], ["Mo", 4.519, 5.272, 1.845], ["Mo", 1.193, 9.295, 1.885], ["Mo", 6.41, 9.293, 1.891], ["Mo", 1.656, 4.141, 2.56], ["Mo", 6.883, 4.156, 2.595], ["Mo", 10.224, 0.098, 2.608], ["Mo", 4.998, 0.105, 2.622], ["Mo", 8.775, 8.179, 2.637], ["Mo", 3.559, 8.182, 2.641], ["Mo", 9.254, 3.031, 3.292], ["Mo", 4.024, 3.029, 3.316], ["Mo", 0.69, 7.064, 3.339], ["Mo", 2.613, 11.076, 3.356], ["Mo", 7.828, 11.081, 3.364], ["Mo", 5.917, 7.071, 3.382], ["Mo", 1.194, 1.91, 4.008], ["Mo", 3.047, 5.964, 4.026], ["Mo", 6.411, 1.911, 4.045], ["Mo", 8.288, 5.949, 4.109], ["Mo", 10.186, 9.96, 4.118], ["Mo", 4.967, 9.94, 4.145], ["Mo", 0.23, 4.839, 4.757], ["Mo", 8.814, 0.781, 4.766], ["Mo", 3.582, 0.765, 4.776], ["Mo", 5.408, 4.923, 4.791], ["Mo", 2.097, 8.843, 4.888], ["Mo", 7.32, 8.841, 4.894], ["Mo", 2.658, 3.761, 5.468], ["Mo", 7.79, 3.78, 5.539], ["Mo", 1.232, 11.757, 5.588], ["Mo", 9.714, 7.744, 5.593], ["Mo", 6.471, 11.721, 5.619], ["Mo", 4.435, 7.689, 5.657], ["Mo", 10.238, 2.591, 6.176], ["Mo", 5.031, 2.509, 6.217], ["Mo", 1.578, 6.57, 6.262], ["Mo", 6.917, 6.634, 6.367], ["Mo", 8.765, 10.604, 6.372], ["Mo", 3.549, 10.622, 6.4], ["O", 4.346, 4.377, 6.528], ["Mo", 2.245, 1.493, 6.842], ["Mo", 7.515, 1.445, 6.893], ["Mo", 9.381, 5.562, 7.068], ["Mo", 0.647, 9.573, 7.143], ["Mo", 5.898, 9.533, 7.172], ["O", 6.712, 3.314, 7.209], ["O", 3.415, 6.676, 7.271], ["Mo", 9.867, 0.325, 7.718], ["O", 10.201, 3.756, 7.721], ["Mo", 4.642, 0.323, 7.732], ["Mo", 8.208, 8.298, 7.836], ["Mo", 2.864, 8.516, 7.904], ["O", 5.907, 5.996, 8.067], ["O", 0.768, 6.055, 8.093], ["O", 2.46, 3.989, 8.41], ["Mo", 4.272, 4.966, 8.569], ["Mo", 0.771, 2.536, 8.85], ["Mo", 5.966, 2.505, 8.93], ["Mo", 2.034, -0.007, 8.942], ["Mo", 7.27, 0.018, 8.989], ["O", 8.559, 4.902, 9.062], ["Mo", 9.378, 10.005, 9.275], ["Mo", 4.231, 10.006, 9.3], ["Mo", 10.713, 7.604, 9.332], ["Mo", 5.561, 7.636, 9.344], ["Mo", 1.618, 5.264, 9.788], ["Mo", 6.74, 5.249, 9.826], ["Mo", 8.376, 2.983, 9.98], ["Mo", 3.15, 2.885, 10.012], ["Mo", 9.732, 0.687, 10.299], ["Mo", 4.501, 0.656, 10.342], ["Mo", 1.231, 10.376, 10.353], ["Mo", 6.488, 10.401, 10.422], ["Mo", 7.853, 8.103, 10.637], ["Mo", 2.62, 8.106, 10.679], ["Mo", 9.271, 5.801, 10.876], ["Mo", 3.967, 5.815, 10.995], ["Mo", 5.465, 3.51, 11.253], ["Mo", 0.3, 3.495, 11.271], ["Mo", 1.667, 1.126, 11.471], ["Mo", 6.91, 1.163, 11.472], ["Mo", 3.567, 10.931, 11.718], ["Mo", 8.798, 10.931, 11.723], ["Mo", 10.229, 8.628, 11.91], ["Mo", 5.014, 8.628, 11.922], ["Mo", 6.425, 6.326, 12.154], ["Mo", 1.161, 6.34, 12.19], ["Mo", 7.865, 3.985, 12.428], ["Mo", 2.62, 3.974, 12.463], ["Mo", 9.267, 1.677, 12.71], ["Mo", 4.041, 1.664, 12.741], ["Mo", 0.73, 11.45, 12.935], ["Mo", 5.955, 11.449, 12.95], ["Mo", 2.145, 9.142, 13.147], ["Mo", 7.376, 9.137, 13.159], ["Mo", 8.788, 6.838, 13.397], ["Mo", 3.574, 6.836, 13.426], ["Mo", 10.218, 4.542, 13.677], ["Mo", 5.002, 4.539, 13.69], ["Mo", 6.42, 2.208, 13.939], ["Mo", 1.192, 2.204, 13.943], ["Mo", 8.327, 11.979, 14.175], ["Mo", 3.096, 11.975, 14.179], ["Mo", 9.753, 9.655, 14.414], ["Mo", 4.527, 9.663, 14.415], ["Mo", 0.72, 7.354, 14.654], ["Mo", 5.948, 7.368, 14.68], ["Mo", 7.365, 5.053, 14.911], ["Mo", 2.139, 5.059, 14.932], ["Mo", 8.794, 2.738, 15.17], ["Mo", 3.567, 2.733, 15.181], ["Mo", 10.218, 0.41, 15.415], ["Mo", 4.997, 0.413, 15.424], ["Mo", 1.666, 10.186, 15.652], ["Mo", 6.904, 10.192, 15.662], ["Mo", 3.093, 7.882, 15.9], ["Mo", 8.327, 7.874, 15.902]], "upper_crystal": {"fills_the_heights_above_A": 16.032, "vectors_A": [[-5.225, 0.0, 0.0], [-0.475, -12.0915, 0.0], [1.425, -2.3138, 0.2475]], "atoms_A": [["Mo", 8.321, 7.88, 15.909]]}}, "notes_on_the_results": {"doubts": ["The host has changed its form, which the added resistance includes. With the guests taken out again, r²SCAN relaxes it to 0.06 eV a repeat above the clean form, where it has 0.933 fΩ m² against the clean form's 0.944."]}, "run_times": ["search for the boundary's low forms, on the learned potentials PET-MAD-XS and PET-MAD, 3 runs: 4,081 to 4,125 s each on 32 vCPUs (AMD EPYC).", "anneals by molecular dynamics, and relaxations with a learned potential, and not DFT (264 atoms): 347 s on one shared H100.", "r²SCAN relaxation of a form of the boundary, in our DFT code, 12 runs (264 atoms): 236 to 1,101 s each on 32 vCPUs (AMD EPYC, AMD EPYC 9755, Intel Xeon).", "r²SCAN single points of the grains' perfect crystals, in our DFT code, 2 runs (1 atoms): 8 to 16 s each on one H200.", "r²SCAN relaxation of the clean boundary, in our DFT code (248 atoms): 13 s on one H200.", "relaxations of the guest in the perfect crystal's holes, on the learned potential PET-MAD (145 atoms): 72 s on 32 vCPUs (AMD EPYC).", "r²SCAN relaxation of the guest in the perfect crystal, in our DFT code, 3 runs (144 to 145 atoms): 22 to 33 s each on one H200.", "r²SCAN single point of the perfect supercell, in our DFT code, 2 runs (144 atoms): 8 to 79 s each on one H200.", "r²SCAN single point of the guest in the perfect crystal, in our DFT code (145 atoms): 90 s on one H200.", "PBEsol relaxation of the bulk, in our DFT code (1 atoms): 7 s on 16 vCPUs (AMD EPYC).", "PBEsol single point of the guest in the perfect crystal, in our DFT code (145 atoms): 57 s on one H200.", "PBEsol single point of the perfect supercell, in our DFT code (144 atoms): 38 s on one H200.", "RPBE relaxation of the bulk, in our DFT code (1 atoms): 9 s on 16 vCPUs (AMD EPYC).", "RPBE single point of the guest in the perfect crystal, in our DFT code (145 atoms): 58 s on one H200.", "RPBE single point of the perfect supercell, in our DFT code (144 atoms): 38 s on one H200.", "r²SCAN single point of the bicrystal with its guests, in our DFT code (264 atoms): 226 s on one H100.", "PBEsol single point of the bicrystal with its guests, in our DFT code (264 atoms): 104 s on one H100.", "PBEsol single points of the grains' perfect crystals, in our DFT code (1 atoms): 12 s on one H200.", "RPBE single point of the bicrystal with its guests, in our DFT code (264 atoms): 108 s on one H100.", "RPBE single points of the grains' perfect crystals, in our DFT code (1 atoms): 26 s on one H200.", "r²SCAN single point of the bicrystal, in our DFT code (248 atoms): 186 s on one H200.", "PBEsol single point of the bicrystal, in our DFT code (248 atoms): 91 s on one H200.", "RPBE single point of the bicrystal, in our DFT code (248 atoms): 102 s on one H200.", "r²SCAN transmission in our DFT code, 2 runs (366 to 374 atoms): 616 to 626 s each on one H100.", "PBEsol transmission in our DFT code (374 atoms): 385 s on one H100.", "LAK transmission in our DFT code (374 atoms): 716 s on one H100.", "r²SCAN transmission in our DFT code (366 atoms): 341 s on one H200.", "PBEsol transmission in our DFT code (366 atoms): 330 s on one H200.", "LAK transmission in our DFT code (366 atoms): 398 s on one H200.", "r²SCAN relaxation of the boundary with its guests taken out again, in our DFT code (248 atoms): 38 s on one H100."]}